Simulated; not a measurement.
{"formula": "NbSe2", "space_group": "P6_3/mmc", "property": "Bader charges", "method": {"name": "r²SCAN+rVV10, with Bader's analysis of the density", "program": "our DFT code", "known_error": "In our tests on over 100 crystals, our DFT code's and VASP's mean charges of an element differed by 0.01 e in the median, and by about 0.3 e at most, in perchlorates, where our DFT code's match a calculation with all the electrons."}, "notes": ["A Bader charge is not an oxidation state: in a salt it's usually smaller, and in an alloy it also counts how the atoms share the space.", "Our own script averages the atoms' charges, and gives any maximum of the density on a bond between two like atoms of a non-metal or metalloid to those atoms.", "Electrons between the atoms, as in an electride, count as an atom's unless the density has a maximum there.", "The remaining notes are on the crystal's structure and ground state.", "r²SCAN+rVV10 can give a metal moments that are too large, or that the real one lacks, and can choose the wrong order."], "caution": "The crystal's structure or ground state is in some doubt; see the notes after the results.", "values": {"mean_charges_e": {"Nb": 1.53, "Se": -0.77}, "mean_basin_volumes_Å3": {"Nb": 13.9, "Se": 27.0}}, "structure": {"cell": {"a": 3.472, "c": 12.993}, "sites": [["Nb", "2c", "1/3", "2/3", 0.25], ["Se", "4f", "1/3", "2/3", 0.6216]], "relaxed_in": "r²SCAN+rVV10", "starting_structure": "a calculated one from the Materials Project"}, "ground_state": {"method": "r²SCAN+rVV10", "program": "our DFT code", "energy_above_hull_meV_per_atom": 0, "magnetic_order": "ferromagnetic", "kind_of_order_is_decided_in_this_method": false}, "notes_on_the_results": {"notes": ["The remaining notes are on the crystal's structure and ground state.", "The magnetic order is undecided, since the lowest states are too close to rank with confidence."]}, "run_times": {"this_property": ["Our DFT code, r²SCAN+rVV10 single point with Bader charges (6 atoms, 768 k-points, spin-polarised): 58 s on 4 vCPUs (Intel Xeon)."]}}